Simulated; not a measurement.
{"formula": "RbAgZrSe3", "space_group": "P2_1/m", "property": "band gap", "method": {"name": "HSE06, without phonons or spin–orbit coupling, but for the values that name the coupling", "program": "dft", "known_error": "In our tests on nine compounds of Cu with an early transition metal, HSE06 was usually too wide, by 0.3 eV on average, and in two such oxides of Ag it was within 0.25."}, "notes": ["Coordinates of k are in the reciprocal axes of the conventional cell."], "values": {"band_gap_eV": 1.21, "gap_type": "indirect", "valence_top_at": "Γ", "conduction_bottom_at": "zone-boundary point k = (0, 0, 0.5)", "least_direct_gap_eV": 1.32, "least_direct_gap_at": "Γ", "band_gap_with_spin_orbit_eV": 1.19}, "structure": {"cell": {"a": 8.643, "b": 3.993, "c": 9.975, "beta": 110.81}, "sites": [["Rb", "2e", 0.2419, 0.25, 0.2737], ["Ag", "2e", 0.0736, 0.25, 0.6037], ["Zr", "2e", 0.6895, 0.25, 0.1585], ["Se", "2e", 0.112, 0.25, 0.8747], ["Se", "2e", 0.5367, 0.25, 0.8646], ["Se", "2e", 0.7386, 0.25, 0.4354]], "relaxed_in": "r²SCAN+rVV10", "starting_structure": "a calculated one, made by putting other elements into a structure from the Materials Project or the Crystallography Open Database and relaxing it with the learned potential PET-OMat"}, "ground_state": {"method": "r²SCAN+rVV10", "program": "dft", "energy_above_hull_meV_per_atom": 0, "band_gap_eV": 0.76, "magnetic_order": "none"}, "notes_on_the_results": {"notes": ["The gap with spin–orbit coupling is HSE06's, less the 0.02 eV that the coupling takes from the gap in r²SCAN on this structure."]}, "run_times": {"this_property": ["HSE06 single point with band energies (12 atoms, 48 k-points, bands at 3 k-points): 42 s on 16 vCPUs (Intel Xeon).", "HSE06 single point (12 atoms, 48 k-points): 25 s on 16 vCPUs (Intel Xeon).", "r²SCAN single point, 2 runs (12 atoms): 6 s (32 k-points) and 15 s (120 k-points) on 4 vCPUs (AMD EPYC).", "r²SCAN single point with band energies (12 atoms, 72 k-points, bands at 142 k-points): 20 s on 16 vCPUs (Intel Xeon).", "r²SCAN single point with band energies (12 atoms, 72 k-points, bands at 30 k-points): 33 s on 4 vCPUs (Intel Xeon).", "r²SCAN+SOC single point with band energies (12 atoms, 48 k-points, with a search for the band edges over many further k-points): 13 s on 16 vCPUs (AMD EPYC).", "Together these used 30 vCPU-minutes.", "Of these, the runs added for a study of the band edges with spin–orbit coupling (methods run: r²SCAN, r²SCAN+SOC) used 12 vCPU-minutes.", "A calculation may also rest on runs that weren't added for it."]}}